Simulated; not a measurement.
{"formula": "In3GaN4", "space_group": "Cm", "property": "spin–orbit splittings at the band edges", "method": {"name": "r²SCAN with spin–orbit coupling", "program": "dft", "known_error": "In our tests on 11 semiconductors with no atom heavier than tellurium, r²SCAN's split-off energies were typically 5% under the measured ones (in Carrier and Wei, arXiv:cond-mat/0403409), while its gaps are usually too narrow, and its spin splittings have had only one test against measurement (Sakano et al., arXiv:1205.3005)."}, "notes": ["The bands, and so the gap, were made self-consistent with spin–orbit coupling, with no atom moved."], "caution": "Some of these results are doubtful; see the notes after them.", "values": {"r²SCAN_gap_without_the_coupling_eV": 0.33, "r²SCAN_gap_with_the_coupling_eV": 0.33, "valence_top_at": "Γ", "conduction_bottom_at": "Γ", "valence_spin_splitting_meV": 0, "valence_spin_splitting_coefficient_α_eV_Å": 0.06, "conduction_spin_splitting_meV": 0, "conduction_spin_splitting_coefficient_α_eV_Å": 0.08}, "structure": {"cell": {"a": 12.681, "b": 3.449, "c": 5.992, "beta": 117.93}, "sites": [["In", "2a", 0, 0, 0], ["In", "2a", 0.2441, 0, 0.9068], ["In", "2a", 0.4888, 0, 0.4893], ["Ga", "2a", 0.7457, 0, 0.4176], ["N", "2a", 0.1947, 0, 0.2137], ["N", "2a", 0.4337, 0, 0.0975], ["N", "2a", 0.6827, 0, 0.6624], ["N", "2a", 0.9213, 0, 0.5933]], "relaxed_in": "r²SCAN", "starting_structure": "an ordered model of a disordered alloy, made by putting other elements into a structure from the Materials Project or the Crystallography Open Database and relaxing it with the learned potential PET-OMat"}, "ground_state": {"method": "r²SCAN", "program": "dft", "energy_above_hull_meV_per_atom": 47, "magnetic_order": "none"}, "notes_on_the_results": {"notes": ["r²SCAN's gap with the coupling, 0.33 eV, is well under HSE06's with spin–orbit coupling, 1.01, which can make the spin splittings many times too large.", "Without the coupling, the valence edge at Γ has three levels within 117 meV. With it, the second pair of levels there lies 72 meV lower than the first, and the third 118 meV lower. The closest fit to one threefold level has a split-off energy of 13 meV. That doesn't count as a value, since unrelated levels can fit so small an energy by chance.", "Without the coupling, the conduction edge isn't a threefold level that lies clear of the other bands, so it gets no split-off energy.", "Spins at the valence edge: the band's two branches lie within 1 meV of each other. Near Γ they part by 2αk, with a linear coefficient α of 0.06 eV Å along [0 1 0] and next to nothing across it. The spins mix Rashba's pattern with Dresselhaus's. Their component along any one axis makes up at most 85% of their squared length, with each direction of k weighted by its splitting squared. By the same measure, Rashba's pattern makes up 35%.", "Spins at the conduction edge: the band's two branches lie within 1 meV of each other. Near Γ they part by 2αk, with a linear coefficient α of 0.08 eV Å roughly across [2 0 1] and next to nothing along it. The spins circle round the point at right angles to k, in Rashba's pattern. Their component along any one axis makes up at most 72% of their squared length, with each direction of k weighted by its splitting squared. By the same measure, Rashba's pattern makes up 91%.", "The remaining notes are on the crystal's structure and ground state.", "Another structure of this formula, one from the Materials Project in space group P6_3mc, lies 26 meV per atom below the crystal.", "In r²SCAN, a gap as narrow as this crystal's is often half the real one, or less."]}, "run_times": {"this_property": ["r²SCAN+SOC single point with band energies (8 atoms, 135 k-points, with a search for the band edges over many further k-points): 11 s on 16 vCPUs (AMD EPYC)."]}}